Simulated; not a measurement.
{"formula": "PdSe2", "space_group": "P2_1/c", "property": "lattice thermal conductivity", "of": {"temperature_K": 300}, "method": {"name": "the phonons' Boltzmann equation with three-phonon, four-phonon and isotope scattering, and wave-like tunnelling between branches, on forces from r²SCAN+rVV10", "program": "The DFT code, phono3py 4.13 and FourPhonon 1.3, with our own scripts for the force constants", "known_error": "In our test of r²SCAN+rVV10 near 300 K on 14 crystals of layers or chains, and none of molecules, it was typically a factor of 1.4 from the measured value, and mostly too high."}, "notes": ["The conductivity is a mean over directions, for the perfect lattice as it is at 0 K, whether or not that survives to this temperature.", "The force constants were fitted to the forces in 244 randomly displaced supercells, with Born charges found by perturbation theory with r²SCAN.", "Across weak bonds the value is the least sure: in three layered crystals, other random supercells moved it by 11 to 24%, and the ratio of the best direction to the worst by up to 37%.", "The strongest bonds set the cubic forces' share, which says little of a loosely held atom.", "The carriers' medians are weighted by the heat that each mode carries, and that of the free path needn't be the product of the other two. These medians follow whichever modes still carry the heat, so more scattering can raise them.", "The carriers' speed along a direction is only its part that way, and the figures that name no direction are of the mean.", "Branches are counted from the lowest at each wavevector.", "The phonons' mesh has 2,057 wavevectors, and a listed mode's share of the heat is that of all its equivalent wavevectors together. The modes nearest Γ also stand for the longer waves that the mesh misses, so their shares, and those of the lowest frequencies, depend on the mesh.", "Tunnelling between branches is in the conductivity, and is left out of the shares of the heat and of the medians.", "The grains' walls are taken to scatter every phonon. The values by axis within one grain include tunnelling.", "Wavevectors q are in the reciprocal axes of the conventional cell."], "caution": "The crystal's structure or ground state is in some doubt; see the notes after the results.", "structure": {"cell": {"a": 4.176, "b": 5.723, "c": 5.88, "beta": 110.62}, "sites": [["Pd", "2a", 0, 0, 0], ["Se", "4e", 0.191, 0.1098, 0.6658]], "relaxed_in": "r²SCAN+rVV10", "starting_structure": "a calculated one from the Alexandria database"}, "values": {"conductivity_W_per_m_K": 11, "conductivity_by_axis_W_per_m_K": {"a": 4.2, "b": 12, "c": 19}, "principal_conductivities_W_per_m_K": [1.9, 12, 19], "isotopically_pure_conductivity_W_per_m_K": 11, "conductivity_in_100_nm_grains_W_per_m_K": 6.5, "conductivity_by_axis_within_one_100_nm_grain_W_per_m_K": {"a": 2.5, "b": 7.3, "c": 11}, "frequency_below_which_heat_is_carried_in_100_nm_grains_cm-1": {"50%": 62, "90%": 180}, "percent_of_heat_by_the_lowest_three_branches_in_100_nm_grains": 61, "lattice_thermal_diffusivity_mm2_per_s": 6.2, "isochoric_heat_capacity_MJ_per_m3_K": 1.78, "heat_carriers": {"median_free_path_nm": 56, "median_speed_km_per_s": 2.3, "median_lifetime_ps": 23, "percent_of_heat_capacity_that_carries_half_the_heat": 2.3}, "heat_carriers_along_the_best_direction": {"median_speed_km_per_s": 2.3, "median_lifetime_ps": 22, "percent_of_heat_capacity_that_carries_half_the_heat": 1.4}, "heat_carriers_along_the_worst_direction": {"median_speed_km_per_s": 1.1, "median_lifetime_ps": 42, "percent_of_heat_capacity_that_carries_half_the_heat": 0.34}, "frequency_below_which_heat_is_carried_cm-1": {"50%": 45, "90%": 157}, "percent_of_heat_by_frequency_cm-1": {"0 to 20": 11, "20 to 40": 34, "40 to 60": 18, "60 to 80": 13, "80 to 100": 4, "100 to 120": 6, "120 to 140": 2, "140 to 160": 1, "160 to 180": 3, "180 to 200": 3, "over 200": 3}, "percent_of_heat_by_branch": {"1": 15, "2": 29, "3": 30, "4": 5, "5": 1, "6": 4, "7 to 18": 15}, "modes_that_carry_the_most_heat": [{"branch": 2, "at": "q = (1/17, 1/11, 0)", "equivalent_wavevectors": 4, "frequency_cm-1": 16, "speed_km_per_s": 2.8, "lifetime_ps": 230, "percent_of_heat": 1.6}, {"branch": 3, "at": "q = (1/17, 1/11, −1/11)", "equivalent_wavevectors": 4, "frequency_cm-1": 33, "speed_km_per_s": 4.5, "lifetime_ps": 82, "percent_of_heat": 1.5}, {"branch": 3, "at": "q = (0, 1/11, 1/11)", "equivalent_wavevectors": 4, "frequency_cm-1": 34, "speed_km_per_s": 4.5, "lifetime_ps": 80, "percent_of_heat": 1.5}, {"branch": 3, "at": "q = (0, 0, 1/11)", "equivalent_wavevectors": 2, "frequency_cm-1": 27, "speed_km_per_s": 5.1, "lifetime_ps": 110, "percent_of_heat": 1.5}, {"branch": 3, "at": "q = (1/17, 0, −1/11)", "equivalent_wavevectors": 2, "frequency_cm-1": 27, "speed_km_per_s": 5.1, "lifetime_ps": 92, "percent_of_heat": 1.3}, {"branch": 2, "at": "q = (0, 1/11, 0)", "equivalent_wavevectors": 2, "frequency_cm-1": 15, "speed_km_per_s": 2.9, "lifetime_ps": 270, "percent_of_heat": 1.2}, {"branch": 2, "at": "q = (1/17, 0, −1/11)", "equivalent_wavevectors": 2, "frequency_cm-1": 15, "speed_km_per_s": 2.8, "lifetime_ps": 280, "percent_of_heat": 1.1}, {"branch": 2, "at": "q = (0, 0, 1/11)", "equivalent_wavevectors": 2, "frequency_cm-1": 15, "speed_km_per_s": 2.8, "lifetime_ps": 250, "percent_of_heat": 1.1}], "heat_capacity_weighted_anharmonic_linewidth_percent_of_frequency": 0.77, "cubic_forces_at_classical_thermal_displacements_percent_of_harmonic": 17, "four_phonon_percent_of_heat_carrying_phonons_scattering": 13, "tunnelling_percent_of_conductivity": 1}, "measured": ["Measured on PdSe2 (Pbca): thermal conductivity 25.35 W/(m K) (nanostructure, 7.2 nm, in the basal plane, 295 K, micro-Raman thermometry).", "Measured on PdSe2 (Pbca): thermal conductivity 9.4 W/(m K) (nanostructure, 9.6 nm, in the basal plane, 295 K, suspended thermal bridge)."], "ground_state": {"method": "r²SCAN+rVV10", "program": "dft", "energy_above_hull_meV_per_atom": 10, "magnetic_order": "none"}, "notes_on_the_results": {"notes": ["The direction of the lowest principal value lies 1° from the normal to b and c.", "The conductivity would be 17% higher without four-phonon scattering, and 4% lower in the relaxation-time approximation.", "Our own correction for the longest sound waves, which phono3py's mesh samples poorly, gives 7% of the conductivity.", "By the fitted force constants, the lowest optical mode at Γ is 77 cm⁻¹, moving the atoms mostly along a, with 93% of its kinetic energy on Pd; and the lowest mode of the waves that double the cell, at q = (1/2, 0, 0), is 18 cm⁻¹, moving the atoms mostly along c, with 57% of its kinetic energy on Se and 43% on Pd. Under 40 cm⁻¹ the fit can be off by tens of cm⁻¹, and can hide a weak instability. A mode can be low because its atoms are heavy, so these shares needn't show which atom is held most loosely.", "A separate calculation of its harmonic spectrum, by frozen waves, found no imaginary mode at its own wavevectors.", "The remaining notes are on the crystal's structure and ground state.", "The crystal lies 10 meV per atom above another structure of this formula, one built by analogy with a form of PtSe₂, in space group P-3m1.", "In r²SCAN+rVV10, a gap as narrow as this crystal's is often half the real one, or less."]}, "run_times": {"this_property": ["Drawing of randomly displaced supercells: 1 s on 4 vCPUs (AMD EPYC).", "r²SCAN+rVV10 single point, 248 runs: from 11 s (18 atoms, 36 k-points) to 55 s (30 atoms, 45 k-points) on 16 vCPUs, summing to 1.7 h.", "r²SCAN DFPT permittivity and Born charges with their ground state (6 atoms, 320 k-points, further k-points of its own for the field's response): 47 s on 16 vCPUs (AMD EPYC).", "phono3py and FourPhonon, phonon Boltzmann transport with three-phonon scattering and randomly sampled four-phonon processes, after a fit of force constants to given forces (6 atoms, 2,057 three-phonon q-points): 5.8 min on 16 vCPUs (AMD EPYC).", "Together these used 29 vCPU-hours."]}}